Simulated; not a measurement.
{"formula": "SrGa2Te4", "space_group": "I4/m", "property": "refractive index and optical absorption", "method": {"name": "r²SCAN+rVV10 by independent particles, moved to HSE06's gap, without excitons, local fields, phonons or spin–orbit coupling", "program": "dft", "known_error": "In our tests on 54 crystals with direct gaps over 1.2 eV, it missed the refractive index measured below the gap by 3% on average, while Abbe numbers were about a quarter too high, and absorption near the edge was often only half the measured."}, "notes": ["If p, d or f levels of Te form a band edge, spin–orbit coupling mixes them, which can brighten a weak or forbidden transition, though not one that parity forbids.", "The onsets share the error of HSE06's gap. In our tests on 150 semiconductors to which it gave 1 to 4 eV, HSE06 missed the measured gap by 0.3 eV on average, and was up to about 1 eV too narrow in ionic ones.", "Coordinates of k are in the reciprocal axes of the conventional cell.", "The remaining notes are on the crystal's structure and ground state.", "Without spin–orbit coupling, a narrow gap in r²SCAN+rVV10 of a compound of Sb, Te, Hg or Tl can be too wide as well as too narrow.", "With spin–orbit coupling a gap in r²SCAN+rVV10 is usually too narrow, so it needn't be nearer the real one than the gap without."], "caution": "Some of these results are doubtful; see the notes after them.", "structure": {"cell": {"a": 8.435, "c": 6.609}, "sites": [["Sr", "2a", 0, 0, 0], ["Ga", "4d", 0, 0.5, 0.25], ["Te", "8h", 0.1901, 0.3475, 0]], "relaxed_in": "r²SCAN+rVV10", "starting_structure": "a calculated one from the Alexandria database"}, "values": {"refractive_index_at_long_wavelengths": 2.85, "electronic_permittivity": 8.15, "refractive_index_at_589_nm": 3.4, "refractive_index_at_589_nm_by_polarisation": {"across c": 3.26, "along c": 3.67}, "birefringence_at_long_wavelengths": 0.3, "birefringence_at_589_nm": 0.406, "abbe_number": null, "onset_of_direct_absorption_at_1_per_μm_eV": 2.25, "onset_above_band_gap_eV": 1.21, "onset_of_direct_absorption_at_10_per_μm_eV": 2.4, "direct_absorption_at_589_nm_per_μm": 0.25, "efficiency_of_an_ideal_solar_cell_0.5_μm_thick_by_direct_absorption_percent": 7.1}, "ground_state": {"method": "r²SCAN+rVV10", "program": "dft", "energy_above_hull_meV_per_atom": 83, "magnetic_order": "none"}, "notes_on_the_results": {"notes": ["Every transition is moved up by 0.48 eV, which makes the least direct gap 1.81 eV, as in HSE06. The band gap in HSE06 is 1.04 eV, and without phonons nothing is absorbed between the two.", "The transition across r²SCAN+rVV10's least direct gap, at the zone-boundary point k = (1, 0, 0), is forbidden or nearly so: its Kane energy 2|p|²/m is under 0.01 eV. The first transition at that point whose mean Kane energy is 1 eV or more lies 1.02 eV higher.", "Direct absorption that is under 1 per μm, but can still matter in a thick piece, begins at the least direct gap of 1.81 eV.", "The polarisations' onsets lie close together: their spread, from where one reaches 1 per μm to where all do, is 0.07 eV.", "Up to 9 eV, the mean ε₂, smoothed by 0.1 eV, has peaks of 9.5 at 3.7 eV, 10 at 4.9 eV and 9.9 at 6.4 eV.", "Light of 589 nm lies above the direct gap, so the index there is the real part of a complex one, which we haven't tested and which can change fast with the wavelength. The mean index rises by 0.5410 from 656 to 486 nm, for an Abbe number of 4.4, which doesn't count, since the crystal absorbs at or near those wavelengths.", "Sunlight (AM1.5G) offers 46.1 mA/cm² above the band gap of 1.04 eV, of which a film 500 nm thick on a mirror, with no reflection at its front, absorbs 10.9 by direct transitions. With only the radiative loss of a perfect absorber with that gap, a film's efficiency would be 7.1%. With so indirect a gap a real film also absorbs with a phonon's help, as silicon does, and could be far more efficient.", "Spin–orbit coupling, which is left out, narrows the band gap by 0.19 eV, but hardly changes the least direct one.", "The remaining notes are on the crystal's structure and ground state.", "The crystal lies 83 meV per atom above another structure of this formula, a measured one (COD 1536651) in space group Cccm."]}, "run_times": {"this_property": ["HSE06 single point with band energies (7 atoms, 4×4×4 k-mesh, bands at 1 k-point): 17 s on 16 vCPUs (Intel Xeon).", "r²SCAN+rVV10 single point with independent-particle optics (7 atoms, 192 k-points, 48-point k-mesh for the optics, 96 bands, k·p interpolation between the k-points): 48 s on 4 vCPUs (Intel Xeon).", "r²SCAN+rVV10 single point with independent-particle optics (7 atoms, 192 k-points, 1 k-point for the optics, 18 empty bands): 33 s on 4 vCPUs (Intel Xeon).", "Together these used 9.9 vCPU-minutes."]}}